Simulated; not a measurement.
{"step": "CH3C* → CH3* + C*", "face": "ε-TaN(10-11)", "about": "Part of a network of reactions for the thermal atomic layer deposition of TaN on itself. The slab was cut from the crystal at rev-vdW-DF2's lattice (a = 5.210, c = 2.913 Å), and is 9.2 Å thick, with its lowest 58% of atoms held and N outermost. In rev-vdW-DF2 it had the lowest surface energy of 12 endings with the film's own formula, of 4 low-index faces that aren't polar, each in its smallest cell. In rev-vdW-DF2's tests of this slab with Cl, CO and an adatom, a finer k-mesh than the energies' moved an energy of adsorption by up to 0.02 eV (0.7%), a wider cell (where the site was the same) by 0.006 eV (0.3%), and more held layers by 0.03 eV (1.1%), where the percentages are of those energies' mean size. Vibrations are taken on a rigid slab, so by the reduced mass the stretch of a bond to one of its N, other than H's, can be a quarter or more too low. The film is taken to be this form of the crystal, though it may grow in another, or be amorphous.", "method": "Plane-wave PAW DFT in our DFT code. rev-vdW-DF2 made the structures and vibrations, from starts that learned potentials proposed, and r²SCAN+rVV10, optB88-vdW and RPBE are single points on those structures. optB88-vdW is close kin to rev-vdW-DF2, so their agreement shows little, and RPBE has no dispersion, so it binds large fragments too weakly. A star marks what is adsorbed. Each fragment is alone in its cell on a clean face, where a film that grows is crowded and rough. Energies are electronic, with no zero-point energy unless they say so. The slab is Ta48N48, with its lowest 56 atoms held, in a cell of 1.12 nm² by 25 Å, with a dipole correction. Its k-mesh is 2×2 shifted for structures and 3×3 shifted for energies, which are extrapolated from a Gaussian smearing of 0.2 eV. Each energy had a search for lower electronic states. rev-vdW-DF2's also tested for a magnet, and the other methods have spin only where it found one. Wavenumbers are with the slab held still, so by the reduced mass the stretch of a bond to one of its atoms is too low, by up to about half where that atom is much the lighter. Reactants and products are each at their lowest found, and apart, from runs that aren't among those timed here. Atoms count as bonded within 1.22 times the sum of their covalent radii plus 0.1 Å, and hollows of different stacking aren't told apart.", "search": "The learned potential PET-MAD began 18 scans and 40 guesses with the bonds half made, and refined the lowest, which it also tried at 24 other places. Another learned potential climbed from 32 copies of the lowest tops. DFT tried 2 of the lowest paths, and a lower one may exist. Moves between sites and conformers are taken to be faster than the step. One calculator jumped between all these structures, which is the likely cause of any warning on its trajectory's energy.", "known_errors": ["Against 15 barriers of small molecules on Ru, Rh, Ir and NiAl, derived from measurements (three are those of functionals that match molecular beams, one of them RPBE), the mean absolute error was 0.41 eV (46% of the mean size) in rev-vdW-DF2, 0.50 (55%) in r²SCAN+rVV10, 0.35 (39%) in optB88-vdW and 0.16 (18%) in RPBE. On average rev-vdW-DF2 put the 7 from the gas 0.56 eV (77%) too low, the 5 splittings on the surface 0.29 eV (31%) too low and the 3 recombinations 0.28 eV (22%) too high. In rev-vdW-DF2, 29 differences between them of over 0.2 eV (0.87 on average) were 58% off, and 86% had the right sign. So rev-vdW-DF2 missed our pass mark (0.2 eV and 25%, with differences under 50% off and 85% right in sign). RPBE met it. Trends between faces are barely tested. No measured case had a halogen, a precursor or a large ligand, or was on Mo or a silicide.", "A random 162 steps were searched again on PET-MAD alone, about three times as hard and from another seed. In rev-vdW-DF2 its top was over 0.1 eV lower (about 14% of a typical barrier) in 24, and that much higher in 11. Only 10 of the lower ones were converged saddles that lead to the products, and those were at most 0.5 eV lower.", "As a test of the program alone, VASP made r²SCAN+rVV10 single points on the same structures for 1099 steps of smaller fragments without spin. Its barriers differed from our DFT code's by a mean 0.004 eV (0.6% of their mean size), and by at most 0.03."], "outcome": "The top is a saddle that was converged on DFT's forces, with a negative curvature along its mode. DFT relaxations from its two sides gave the structures before and after it. Those could stop at 0.05 eV/Å, so either may be a shelf and no true minimum.", "top_above_the_reactants_eV": {"rev-vdW-DF2": 1.75, "r²SCAN+rVV10": 1.84, "optB88-vdW": 1.74, "RPBE": 1.83, "range": "0.10 eV, 6% of their mean size (0.10 eV without RPBE)"}, "reaction_energy_eV": {"rev-vdW-DF2": 0.65, "r²SCAN+rVV10": 0.59, "optB88-vdW": 0.56, "RPBE": 0.63, "range": "0.09 eV, 15% of their mean size (0.09 eV without RPBE)", "signs": "agree"}, "rates": {"about": "By transition-state theory, at kT/h over the highest in free energy of the top and the two sides, with no tunnelling, diffusion or count of equivalent paths. Where two fragments meet, a constant is per site, and is to be multiplied by both coverages. The adsorbate's atoms vibrate harmonically on a rigid slab, with imaginary modes and those under 50 cm⁻¹ raised to that, which understates the entropy of what is loosely bound.", "°C": [200, 300, 400], "forward": {"rev-vdW-DF2_zero_point_change_to_the_top_eV": -0.09, "rev-vdW-DF2_prefactor_over_the_top_at_300_°C_per_s": "4.6e+12", "log10_rate_constant_per_s": {"rev-vdW-DF2": [-5.1, -2.0, 0.3], "r²SCAN+rVV10": [-6.0, -2.7, -0.3], "optB88-vdW": [-4.9, -1.8, 0.4], "RPBE": [-5.9, -2.6, -0.3], "range": [1.1, 0.9, 0.7], "range_without_RPBE": [1.1, 0.9, 0.7]}}, "backward": {"rev-vdW-DF2_zero_point_change_to_the_top_eV": 0.0, "rev-vdW-DF2_prefactor_over_the_top_at_300_°C_per_s": "3.6e+12", "log10_rate_constant_per_s": {"rev-vdW-DF2": [0.7, 2.8, 4.3], "r²SCAN+rVV10": [-0.7, 1.6, 3.2], "optB88-vdW": [0.0, 2.2, 3.7], "RPBE": [-0.3, 2.0, 3.6], "range": [1.4, 1.2, 1.1], "range_without_RPBE": [1.4, 1.2, 1.1]}}}, "in_rev-vdW-DF2": {"apart": {"CH3C*": "C to 3 Ta", "CH3*": "C to 1 Ta", "C*": "C to 3 Ta"}, "along_the_path": {"before": {"eV_against_the_top_on_the_structures_mesh": -1.74, "parting_C1–C2_Å": 1.52, "bonded": "C to 3 Ta"}, "top": {"eV_against_the_top_on_the_structures_mesh": 0.0, "parting_C1–C2_Å": 2.28, "bonded": "C to 3 Ta; C to 1 Ta"}, "after": {"eV_against_the_top_on_the_structures_mesh": -0.32, "parting_C1–C2_Å": 2.9, "bonded": "C to 3 Ta; C to 1 Ta"}}, "at_the_top": {"bonds_to_the_slab_Å": {"C1–Ta(s)": [2.08, 2.16, 2.27], "C2–Ta(s)": [2.3]}, "own_bonds_Å": {"C2–H3": 1.1, "C2–H4": 1.1, "C2–H5": 1.1}, "bader_charge_e": -1.37, "bader_charges_e": {"C1": -1.11, "C2": -0.35, "H3": 0.02, "H4": 0.03, "H5": 0.03}, "work_function_eV": {"clean": 4.28, "with_it": 4.43}, "d_band_centre_of_the_bonded_atoms_when_clean_eV": 0.94, "largest_move_of_a_slab_atom_Å": 0.24, "wavenumbers_cm-1": "328i 136 149 252 388 462 513 623 649 1105 1346 1397 2910 3005 3031", "structure_Å": "C1 0.00 0.00 0.30; C2 -0.19 1.67 1.84; H3 -1.26 1.91 1.94; H4 0.46 2.48 2.20; H5 0.02 0.78 2.45; Ta(s) 1.59 -0.61 -1.20; Ta(s) -1.78 -0.56 -0.77; Ta(s) 0.24 1.94 -0.40"}}, "run_times": ["a search for a fragment's poses with the learned potential PET-MAD (101 atoms): 179 s on 16 vCPUs (AMD EPYC).", "a search for a step's saddles with the learned potential PET-MAD (101 atoms): 962 s on 16 vCPUs (AMD EPYC).", "rev-vdW-DF2 search for a saddle and its ends in our DFT code, with the learned potential PET-MAD choosing the steps (101 atoms): 1,174 s on 16 vCPUs (AMD EPYC).", "rev-vdW-DF2 relaxation of a slab in our DFT code (96 atoms): 72 s on 16 vCPUs (AMD EPYC).", "rev-vdW-DF2 single point on a slab in our DFT code, with a search for lower electronic states, 3 runs (96 to 101 atoms): 51 to 1,028 s each on 16 vCPUs (AMD EPYC, Intel Xeon).", "r²SCAN+rVV10 single point on a slab in our DFT code, with a search for lower electronic states, 2 runs (96 to 101 atoms): 287 to 514 s each on 16 vCPUs (AMD EPYC, Intel Xeon).", "optB88-vdW single point on a slab in our DFT code, with a search for lower electronic states, 2 runs (96 to 101 atoms): 78 to 101 s each on 16 vCPUs (AMD EPYC).", "RPBE single point on a slab in our DFT code, with a search for lower electronic states, 2 runs (96 to 101 atoms): 100 to 153 s each on 16 vCPUs (Intel Xeon).", "searches for saddles and their ends with a learned potential, and not DFT (101 atoms): 45 s on one shared H100.", "rev-vdW-DF2 force constants of an adsorbate by finite differences in our DFT code (101 atoms): 999 s on 16 vCPUs (AMD EPYC)."]}